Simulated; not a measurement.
{"formula": "InAsS3", "space_group": "Cmc2_1", "property": "point defect", "of": {"defect": "interstitial H"}, "method": {"name": "HSE06 supercell at one k-point, with the atoms held where r²SCAN+rVV10 left them after a search in PBEsol, and corrected for its size", "program": "VASP 6.6.1, with our DFT code for the band gap and the permittivities, and pydefect 0.10.1 for the correction", "known_error": "Hydrogen's levels were 0.09 eV from measured ones on average in eight semiconductors."}, "notes": ["Charges from +1 to −1 were calculated, in a supercell of 50 atoms whose images lie 9.7 Å apart. There, at one mean-value k-point, away from Γ, VASP relaxed eleven defect structures with PBEsol, and then, with r²SCAN+rVV10, the best at each charge that the defect held. A relaxation stops, often at its first step in the second functional, once it is predicted to gain under 4 meV more in the first or 8 meV in the second, and that gain is counted. One that runs out of steps may have up to 50 meV left. The size correction (after Kumagai and Oba) uses a static permittivity of 8 to 96 by axis.", "Only its likeliest places were calculated, so a lower one may have been missed. Only the nearest neighbours are listed, so longer bonds may be left out.", "The remaining notes are on the crystal's structure and ground state.", "The gap in r²SCAN+rVV10 is typically 20 to 30% too narrow, by our tests."], "values": {"host_band_gap_eV": 1.5, "stable_charges": [1, -1], "transition_levels": [{"charges": "+1/-1", "above_valence_band_eV": 1.05, "below_conduction_band_eV": 0.45}]}, "structure": {"cell": {"a": 3.692, "b": 18.704, "c": 6.313}, "sites": [["In", "4a", 0, 0.164, 0], ["As", "4a", 0, 0.3546, 0.001], ["S", "4a", 0, 0.0803, 0.3419], ["S", "4a", 0, 0.2505, 0.6501], ["S", "4a", 0, 0.4137, 0.3225]], "relaxed_in": "r²SCAN+rVV10", "starting_structure": "a calculated one from the Alexandria database"}, "ground_state": {"method": "r²SCAN+rVV10", "program": "our DFT code", "energy_above_hull_meV_per_atom": 40, "magnetic_order": "none"}, "notes_on_the_results": {"notes": ["VASP then ran HSE06 on three of the defect's structures and on the perfect cell, with the atoms held. Those are the states that were stable in r²SCAN or might become so, and the hybrid hasn't tested any other charge. The valence-band top is the perfect cell's highest level, moved by r²SCAN's step from its k-point to the true top, and the gap of 1.5 eV is HSE06's by our DFT code.", "As the Fermi level rises through the gap, the defect's charge goes from +1 to −1. (+1/−1) lies 1.05 eV above the valence-band top and 0.45 eV below the conduction-band bottom. It takes more than one electron at once (negative U), and there the charge 0 lies 0.44 eV higher by a hydrogen-like estimate.", "Counting from the valence-band top, the study from r²SCAN+rVV10's energies, in the same gap, has (+1/−1) at 0.95 eV.", "At a charge of +1, it has 1 S at 1.38 Å. At a charge of −1, it has 1 As at 1.52 Å, and one As atom has moved 1.3 Å away from it."]}, "run_times": {"this_property": ["Our DFT code, r²SCAN single point, 2 runs (10 atoms): 10 s (40 k-points) and 15 s (200 k-points) on 4 vCPUs (AMD EPYC).", "Our DFT code, r²SCAN single point with band energies, 3 runs (10 atoms, 40 k-points): from 10 s (bands at 8 k-points) to 21 s (bands at 63 k-points) on 4 vCPUs (AMD EPYC), summing to 45 s.", "Our DFT code, HSE06 single point with band energies (10 atoms, 100 k-points, bands at 2 k-points): 2.2 min on 16 vCPUs (Intel Xeon).", "Our DFT code, r²SCAN single point with band energies (10 atoms, 135 k-points, bands at 4 k-points): 17 s on 4 vCPUs (Intel Xeon).", "Our DFT code, r²SCAN DFPT Γ-point phonons, permittivity and Born charges with their ground state (10 atoms, 60 k-points, 240-point k-mesh for the density and further k-points of its own for the field's response): 67 s on 16 vCPUs (Intel Xeon).", "pydefect, finite-size charge corrections, 13 runs: 2 to 4 s each on 4 vCPUs (Intel Xeon), summing to 33 s.", "Its runs, timed or not, include those on the perfect crystal, and the semilocal search for the defect's structures."]}}